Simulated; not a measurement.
{"formula": "ZrNi", "space_group": "Cmcm", "property": "relaxed structure and ground state", "method": {"name": "MS2", "program": "VASP 6.6.1", "in_general": "The crystal is relaxed with density functional theory in VASP, a plane-wave PAW code, using MS2, a meta-GGA functional, with spin. DFT starts from a learned potential's guess (PET-MAD or PET-OMat) where that lies near the starting structure, and from the starting structure too where the guess goes far. A few collinear magnetic orders are tried wherever a moment survives, and the relaxation keeps the starting symmetry unless such an order lowers it. All this is at 0 K, for perfectly ordered crystals, without zero-point energy, spin–orbit coupling, a Hubbard U or long-range dispersion forces. VASP gives the energies, forces and stresses, and our own optimiser moves the atoms and the cell, with the stress corrected for the finite cutoff. In our tests, runs on one structure settled in states up to 0.17 eV per atom apart, and volumes were up to 8% too small."}, "structure": {"cell": {"a": 3.272, "b": 9.944, "c": 4.022}, "sites": [["Zr", "4c", 0, 0.1389, 0.25], ["Ni", "4c", 0, 0.4176, 0.25]], "relaxed_in": "MS2", "starting_structure": "a measured one from the Crystallography Open Database", "before_relaxation": {"space_group": "Cmcm", "cell": {"a": 3.268, "b": 9.937, "c": 4.101}, "sites": [["Zr", "4c", 0, 0.1391, 0.25], ["Ni", "4c", 0, 0.4183, 0.25]]}}, "values": {"volume_Å3_per_atom": 16.36, "density_g_per_cm3": 7.61, "formation_energy_eV_per_atom": -0.441, "band_gap_eV": 0.0, "magnetic_order": "none"}, "measured": ["Measured at an unlisted temperature: a = 3.268 Å, b = 9.937 Å and c = 4.101 Å (Kirkpatrick et al., Acta Crystallographica 15, 252, 1962; COD 2310219). The relaxed volume is 1.7% smaller. In the measured cell, the relaxed fractional coordinates put every atom within 0.01 Å of its measured place."], "notes_on_the_results": {"notes": ["Relaxed ZrNi: space group Cmcm, 4 atoms in the primitive cell, 16.36 Å³ per atom, 7.61 g/cm³", "Neighbours: Zr has 7 Ni (4 at 2.65, 2 at 2.74 and 1 at 2.77 Å) and 8 Zr (2 at 3.27, 4 at 3.41 and 2 at 3.42 Å). Ni has 2 Ni at 2.59 Å and 7 Zr (4 at 2.65, 2 at 2.74 and 1 at 2.77 Å).", "Formation energy: −0.441 eV per atom, from hcp Zr (space group P6_3/mmc) and ferromagnetic fcc Ni (space group Fm-3m).", "Magnetism: no moments. No lower state came from starting with parallel or opposed spins.", "Band gap (MS2): none, so it is a metal. The density of states at the Fermi level, averaged over about 0.1 eV, is 0.56 per eV per atom."]}, "run_times": {"this_calculation": ["VASP, MS2 single point, 9 runs (light settings): from 2.0 min (4 atoms, 384 k-points) to 17 min (8 atoms, 210 k-points, spin-polarised) on 4 vCPUs, summing to 62 min.", "VASP, MS2 single point, 2 runs (8 atoms, 192 k-points, spin-polarised, light settings): 6.8 to 9.0 min each on 16 vCPUs.", "The learned potential PET-OMat, finite-difference Hessian to precondition DFT's relaxation, 2 runs (4 atoms): 11 s each on 4 vCPUs (Intel Xeon).", "VASP, MS2 relaxation, 2 runs (4 atoms, 4 steps): 4.3 min (270 k-points) and 11 min (1,728 k-points) on 16 vCPUs.", "VASP, MS2 single point with band energies (4 atoms, 648 k-points, bands at 268 k-points): 3.7 min on 16 vCPUs (Intel Xeon).", "Together these used 13 vCPU-hours."]}}